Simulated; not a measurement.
{"formula": "K3HTe", "space_group": "Pm-3m", "property": "orbital make-up of the electronic states", "method": {"name": "r²SCAN+rVV10, with Löwdin's projections of the states", "program": "our DFT code", "known_error": "In our tests on 61 crystals, our DFT code and VASP agreed within 0.05 eV on a centre and 1 point on a share nine times in ten, but another choice of orbitals often changes a share by 10 to 60% of itself, and typically moves a centre by 0.1 eV, or by 0.3 for an early metal's d and 0.7 for a metal's p."}, "notes": ["Our DFT code projects the states on free atoms' orbitals, made orthogonal by Löwdin's method, and our own script averages over energy, so counts and shares are approximate.", "A shell's centre is the mean energy of the middle 80% of its filled states, over all its element's atoms, and its marks are the means around their 10% and 90% points. Its count includes its share of the bonds, so a formally empty shell has one too.", "Energies are from the valence-band top, and states are counted down to −12 eV, or −17 for K 3p, Te 5s and Te 5p. A shell may have gaps between its marks, so its centre is a mean and needn't be a level. Weight in a distant band can pull a mark far out, and the centre too.", "The shares of the highest filled and the lowest empty state are means over any states that are degenerate with them. Those within 0.3 eV can differ, since a flatter band nearby can outweigh that state.", "These states are calculated without spin–orbit coupling, which would split Te 5p.", "The remaining notes are on the crystal's structure and ground state.", "The gap in r²SCAN+rVV10 is typically 20 to 30% too narrow, by our tests.", "With spin–orbit coupling a gap in r²SCAN+rVV10 is usually too narrow, so it needn't be nearer the real one than the gap without."], "caution": "Some of these results are doubtful; see the notes after them.", "structure": {"cell": {"a": 5.291}, "sites": [["K", "3c", 0, 0.5, 0.5], ["H", "1b", 0.5, 0.5, 0.5], ["Te", "1a", 0, 0, 0]], "relaxed_in": "r²SCAN+rVV10", "starting_structure": "a calculated one from the Alexandria database"}, "values": {"filled_shells": {"K 3p": {"electrons_per_atom": 6.0, "centre_eV": -13.64, "lower_mark_eV": -13.8, "upper_mark_eV": -13.5}, "H 1s": {"electrons_per_atom": 1.6, "centre_eV": -1.29, "lower_mark_eV": -1.8, "upper_mark_eV": -0.6}, "Te 5s": {"electrons_per_atom": 1.8, "centre_eV": -8.89, "lower_mark_eV": -9.0, "upper_mark_eV": -8.9}, "Te 5p": {"electrons_per_atom": 5.3, "centre_eV": -0.45, "lower_mark_eV": -0.8, "upper_mark_eV": -0.1}}, "shares_within_0.3_eV_of_the_valence_band_top_percent": {"Te 5p": 95, "the rest": 4}, "shares_within_0.3_eV_of_the_conduction_band_bottom_percent": {"Te 5p": 1, "H 1s": 1, "the rest": 98}, "shares_of_the_highest_filled_state_percent": {"Te 5p": 98, "the rest": 2}, "shares_of_the_lowest_empty_state_percent": {"the rest": 100}}, "ground_state": {"method": "r²SCAN+rVV10", "program": "our DFT code", "energy_above_hull_meV_per_atom": 0, "magnetic_order": "none"}, "notes_on_the_results": {"notes": ["The highest energy at which K 3p holds most of the states is −13.45 eV, and the next band begins 4.40 eV above that.", "The rest of the states lies in shells that aren't named, such as most elements' outer s, or in no orbital, as between the atoms. At the conduction-band bottom it is so large that the named shells are a poor description. Most metals' empty p shells aren't projected on, so their neighbours' counts and shares take in part of that weight."]}, "run_times": {"this_property": ["Our DFT code, r²SCAN+rVV10 single point with density of states (5 atoms, 5×5×5 k-mesh, 11×11×11 k-mesh for the density of states): 10 s on 4 vCPUs (Intel Xeon)."]}}